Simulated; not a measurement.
{"formula": "Ti4GeSi3", "space_group": "P2_1/m", "property": "a calculation that gave no result", "of": {"calculation": "a search for hops in a learned potential", "settings": {"ion": "Si", "by": "vacancy"}}, "method": {"name": "a search for hops in a learned potential, for the crystal as relaxed in r²SCAN", "program": "UPET 0.3.1, and the DFT code"}, "structure": {"cell": {"a": 5.018, "b": 3.649, "c": 13.133, "beta": 90.07}, "sites": [["Ti", "2e", 0.1252, 0.25, 0.0842], ["Ti", "2e", 0.1288, 0.25, 0.5871], ["Ti", "2e", 0.3662, 0.25, 0.8399], ["Ti", "2e", 0.3715, 0.25, 0.3413], ["Ge", "2e", 0.847, 0.25, 0.7737], ["Si", "2e", 0.6423, 0.25, 0.0223], ["Si", "2e", 0.6446, 0.25, 0.5214], ["Si", "2e", 0.8465, 0.25, 0.2735]], "relaxed_in": "r²SCAN", "starting_structure": "an ordered model of a disordered alloy, made by putting other elements into a structure from the Materials Project or the Crystallography Open Database and relaxing it with the learned potential PET-OMat"}, "ground_state": {"method": "r²SCAN", "program": "dft", "energy_above_hull_meV_per_atom": 14, "magnetic_order": "none"}, "notes_on_the_results": {"notes": ["No barrier is given for Si by vacancies in all three directions, since the lowest path that was found between Si's own sites needs a hop of 4.13 Å, while Ge's lie 2.47 Å from them, so that a cycle of jumps through those, which isn't tried, may be lower. So DFT had no sound path to calculate. The search ran in the learned potential PET-MAD, in a supercell of 64 atoms that repeats every 8.9 Å, with the crystal's lattice held. The vacancy and its saddles were then relaxed again in a cell of 256 atoms (16.5 Å), whose energies are given. The vacancy is lowest at Si3. It is 0.47 eV higher at Si1 and 0.52 eV higher at Si2. Energies are counted from the vacancy's lowest form. The vacancy's lowest hops are one from Si1 to Si1, of 2.39 Å, with its saddle at 1.25 eV; one from Si2 to Si2, of 2.40 Å, at 1.40 eV; one from Si3 to Si1, of 3.45 Å in the ac plane, at 2.71 eV; one from Si3 to Si2, of 3.41 Å in the ac plane, at 2.72 eV; one from Si3 to Si3, of 3.65 Å along b, at 3.92 eV. Of 20 candidate hops, 12 were followed to a saddle. As the potential relaxes them, without DFT, the hops that it followed to a saddle cross the crystal in all three directions at 4.51 eV, which fails a check and may be far off. That figure doesn't count as a value. Every barrier, place, length and energy here, but the perfect crystal's, comes from structures that the learned potential relaxed and DFT didn't. In the supercell the potential has 1.26 eV for the saddle that limits its own easiest path, and on the same structures, with no atom moved, a second potential, PET-OMat, has 1.11 eV."]}, "run_times": {"this_calculation": ["The learned potential PET-MAD, relaxations and nudged elastic bands for a vacancy's hops (63 atoms, at least 12 paths, minima and saddles relaxed again with 255 atoms): 13 min on 16 vCPUs (Intel Xeon)."]}}